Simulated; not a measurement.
{"formula": "Na2HgOCl2", "space_group": "Cmcm", "property": "effective masses", "method": {"name": "r²SCAN+rVV10 without spin–orbit coupling or phonons, as the bare bands' conductivity masses, averaged over each edge's carriers at 300 K", "program": "The DFT code and BoltzTraP2 26.3.1", "known_error": "We have no test on bands as narrow as its holes', whose masses depend strongly on the functional, and whose real carriers often hop as small polarons, while in our tests the electrons' masses of 12 semiconductors were 8% off HSE06's."}, "notes": ["A carrier's mass is the harmonic mean over directions.", "The distance to the next band is the least at one k-point, among the states within 0.1 eV of the edge.", "Spin–orbit coupling on its heavy atoms can change the masses markedly.", "Coordinates of k are in the reciprocal axes of the conventional cell.", "The remaining notes are on the crystal's structure and ground state.", "The gap in r²SCAN+rVV10 is typically 20 to 30% too narrow, by our tests."], "caution": "Some of these results are doubtful; see the notes after them.", "values": {"electron_mass_mₑ": 0.72, "electron_masses_by_direction_mₑ": {"along c": 0.58, "along b": 0.73, "along a": 0.94}, "electron_density_of_states_mass_mₑ": 0.71, "effective_density_of_conduction_states_at_300_K_per_cm3": 1.5e+19, "conduction_bottom_at": "Γ", "distance_to_the_next_conduction_band_eV": 2.39, "hole_mass_mₑ": 5.7, "hole_masses_by_direction_mₑ": {"along c": 2.2, "along b": 34, "along a": 35}, "hole_density_of_states_mass_mₑ": 11, "effective_density_of_valence_states_at_300_K_per_cm3": 9.7e+20, "valence_top_at": "zone-boundary point k = (1, 0, 0)", "distance_to_the_next_valence_band_eV": 0.0}, "structure": {"cell": {"a": 13.07, "b": 7.104, "c": 6.065}, "sites": [["Na", "8g", 0.1535, 0.3379, 0.25], ["Hg", "4a", 0, 0, 0], ["O", "4c", 0, 0.1855, 0.25], ["Cl", "8g", 0.1538, 0.7128, 0.25]], "relaxed_in": "r²SCAN+rVV10", "starting_structure": "a calculated one from the Alexandria database"}, "ground_state": {"method": "r²SCAN+rVV10", "program": "dft", "energy_above_hull_meV_per_atom": 89, "magnetic_order": "none"}, "notes_on_the_results": {"notes": ["HSE06 puts the valence top at zone-boundary point k = (0.5, 0.5, 0), so the holes' masses may differ from these.", "The remaining notes are on the crystal's structure and ground state.", "The crystal's relaxation began in space group Cmc2_1 with 12 atoms in the primitive cell, and ended within 0.03 Å of the higher symmetry of space group Cmcm."]}, "run_times": {"this_property": ["r²SCAN+rVV10 single point with band energies, 5 runs (12 atoms, 36 k-points): from 9 s (bands at 42 k-points) to 39 s (bands at 260 k-points) on 16 vCPUs (Intel Xeon), summing to 2.0 min.", "BoltzTraP2, band interpolation and Boltzmann transport (12 atoms, 7 bands, 526 irreducible k-points): 6 s on 4 vCPUs (AMD EPYC).", "Together these used 32 vCPU-minutes."]}}